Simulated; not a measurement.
{"formula": "Ca(OH)2", "space_group": "P-3m1", "property": "the volume at which its energy is least, and the bulk modulus", "method": {"name": "AFQMC on the volume, starting from the crystal as relaxed in r²SCAN+rVV10", "program": "Our DFT code; VASP 6.6.1", "by_quantity": ["volume: AFQMC; in a supercell of 15 atoms, carried to the infinite crystal by the RPA"], "in_general": "Auxiliary-field quantum Monte Carlo (AFQMC), without a constraint, in a supercell of up to 168 electrons, carried to the infinite crystal by Hartree–Fock and the random-phase approximation (RPA). It takes three volumes, without vibrations. For twelve simple crystals its volumes lay 0.9% above the measurements in Goldzak et al. (2022) on average, and r²SCAN's 1.2%. Its bulk moduli missed by 2% (at most 8%), and r²SCAN's by 3%. Our DFT code does the random walk, with harder atomic datasets than a ground state's, at their own cutoff. VASP gives Hartree–Fock and the RPA. Our own scripts choose the supercells, extrapolate in the basis and the k-mesh, and add the parts.", "caveats": ["Our DFT code calculated the energy by auxiliary-field quantum Monte Carlo (AFQMC) at 9.50, 10.50 and 11.60 Å³ per atom, in a supercell of 15 atoms at one k-point, with a basis made from PBEsol's orbitals. VASP carried it to the infinite crystal by the random-phase approximation (RPA) on Hartree–Fock orbitals. The cell's shape changes as it does under a slight pressure in r²SCAN+rVV10. At each volume, r²SCAN+rVV10 relaxed the atoms.", "The errors are judged from the walk's noise, and from our tests on other crystals against measurements and in larger supercells."]}, "notes": ["Our DFT code calculated the energy by auxiliary-field quantum Monte Carlo (AFQMC) at 9.50, 10.50 and 11.60 Å³ per atom, in a supercell of 15 atoms at one k-point, with a basis made from PBEsol's orbitals. VASP carried it to the infinite crystal by the random-phase approximation (RPA) on Hartree–Fock orbitals. The cell's shape changes as it does under a slight pressure in r²SCAN+rVV10. At each volume, r²SCAN+rVV10 relaxed the atoms.", "The errors are judged from the walk's noise, and from our tests on other crystals against measurements and in larger supercells. The curve's shape is r²SCAN+rVV10's: the volume takes only its slope from AFQMC, and the bulk modulus its curvature too."], "structure": {"cell": {"a": 3.568, "c": 4.762}, "sites": [["Ca", "1a", 0, 0, 0], ["O", "2d", "1/3", "2/3", 0.2402], ["H", "2d", "1/3", "2/3", 0.4426]], "relaxed_in": "r²SCAN+rVV10", "starting_structure": "a measured one from the Crystallography Open Database"}, "values": {"volume_by_AFQMC_in_Å³_per_atom": 10.9, "correction_by_AFQMC_to_the_volume_in_%": 3.8, "bulk_modulus_by_AFQMC_in_GPa": null}, "notes_on_the_results": {"notes": ["Volume by AFQMC: 10.90 ± 0.24 Å³ per atom, with the atoms at rest, which is 3.8% larger than r²SCAN+rVV10's 10.50.", "Bulk modulus by AFQMC: no value, since its error is over 15%. The three energies give 32 ± 7 GPa, which is too unsure to count as a value.", "From the smallest volume to the largest, AFQMC's energy changes by −22 meV per atom, and r²SCAN+rVV10's by −5. Of AFQMC's, Hartree–Fock gives −72, the RPA's correlation 43 and the walk 7.", "Found in the same way, and set against r²SCAN+rVV10's, the volume with Hartree–Fock alone is far over 5% larger, and with the RPA on Hartree–Fock orbitals it is over 5% larger."], "on_the_method": {"uncertainty_of_the_calculation": {"volume": "0.24 Å³ per atom"}}}, "run_times": {"this_calculation": ["Our DFT code, PBEsol ground state (5 atoms, 48 k-points): 1 s on 4 vCPUs (Intel Xeon).", "Our DFT code, r²SCAN+rVV10 relaxation in a fixed cell, 5 runs (5 atoms, 864 k-points): from 5 s (1 step) to 14 s (4 steps) on 4 vCPUs (Intel Xeon), summing to 57 s.", "Our DFT code, free-projection AFQMC energy with its PBEsol orbitals, 3 runs (15 atoms, 1 k-point, 66 correlated electrons, 215 orbitals): from 5.7 min (statistical error of 0.6 meV per atom) to 16 min (statistical error of 0.4 meV per atom) on 32 vCPUs (AMD EPYC), summing to 30 min."]}}